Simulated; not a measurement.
{"formula": "Sr2TeF2", "space_group": "I4/mmm", "property": "dielectric response", "method": {"name": "r²SCAN perturbation theory, at 0 K", "program": "dft", "known_error": "In our tests against measurements, in r²SCAN, electronic permittivities of main-group and closed-shell compounds were typically 4% too high (65 crystals), and static ones under 20 were 4% off (85, mostly measured at room temperature)."}, "notes": ["The indices and the reflectance, at normal incidence, hold well below the gap and above the vibrations, and the polarisability is by Clausius and Mossotti's relation. A single permittivity is a mean over directions, and the single index and the reflectance follow from the mean electronic permittivity. The principal indices are listed lowest first, and the birefringence is their spread.", "Tensors have x along a and y in the plane of a and b, and a Born tensor is that of the atom at its site's listed position, with a row for each direction of the field.", "The listed frequencies are harmonic, at Γ and transverse, with each degenerate set given once. Stability away from Γ wasn't calculated.", "The values leave out spin–orbit coupling.", "The remaining notes are on the crystal's structure and ground state.", "The gap in r²SCAN is typically 20 to 30% too narrow, by our tests."], "caution": "Some of these results are doubtful; see the notes after them.", "values": {"static_permittivity": 11.4, "electronic_permittivity": 4.13, "ionic_permittivity": 7.3, "refractive_index": 2.03, "principal_refractive_indices": [1.865, 2.11, 2.11], "birefringence": 0.245, "reflectance_below_the_gap": 0.116, "electronic_polarisability_Å3_per_formula_unit": 13.9, "static_permittivity_tensor": [[11.8, 0, 0], [0, 11.8, 0], [0, 0, 10.7]], "electronic_permittivity_tensor": [[4.45, 0, 0], [0, 4.45, 0], [0, 0, 3.48]], "born_charges_e": [{"site": "Sr", "mean": 2.57, "tensor": [[2.55, 0, 0], [0, 2.55, 0], [0, 0, 2.61]]}, {"site": "Te", "mean": -2.12, "tensor": [[-2.43, 0, 0], [0, -2.43, 0], [0, 0, -1.49]]}, {"site": "F", "mean": -1.52, "tensor": [[-1.34, 0, 0], [0, -1.34, 0], [0, 0, -1.87]]}], "infrared_active_frequencies_cm-1": [84, 98, 229, 266], "permittivity_that_each_adds": [3.21, 1.52, 1.68, 0.89], "other_optical_frequencies_cm-1": [108, 181, 226, 288], "highest_polar_longitudinal_frequency_cm-1": 363}, "structure": {"cell": {"a": 4.161, "c": 13.18}, "sites": [["Sr", "4e", 0, 0, 0.3534], ["Te", "2a", 0, 0, 0], ["F", "4d", 0, 0.5, 0.25]], "relaxed_in": "r²SCAN", "starting_structure": "a calculated one, made by putting other elements into a structure from the Materials Project or the Crystallography Open Database and relaxing it with the learned potential PET-OMat"}, "ground_state": {"method": "r²SCAN", "program": "dft", "energy_above_hull_meV_per_atom": 16, "magnetic_order": "none"}, "notes_on_the_results": {"notes": ["The k-mesh may be coarse for the vibrations. It wasn't refined further, since a small error in their forces would change the static permittivity by under 4%.", "Of the 7.30 that the ions add to the mean permittivity, 3.21 comes from the vibration at 84 cm⁻¹ (kinetic energy 63% Te and 31% Sr), 1.68 from that at 229 cm⁻¹ (83% F and 17% Sr) and 1.52 from that at 98 cm⁻¹ (60% Te and 40% Sr). The polar vibrations' mean frequency, weighted by what each adds and taken over inverse squares, is 105 cm⁻¹.", "The lowest optical vibration's kinetic energy is 63% Te and 31% Sr, and the highest one's 98% F.", "The structure's symmetry forbids piezoelectricity."]}, "run_times": {"this_property": ["r²SCAN DFPT Γ-point phonons, permittivity and Born charges with their ground state (5 atoms, 72 k-points, 243-point k-mesh for the density and further k-points of its own for the field's response): 68 s on 4 vCPUs (Intel Xeon)."]}}